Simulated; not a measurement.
{"formula": "Ca4PdGa", "space_group": "C2/c", "property": "orbital make-up of the electronic states", "method": {"name": "r²SCAN, with Löwdin's projections of the states", "program": "our DFT code", "known_error": "In our tests on 61 crystals, our DFT code and VASP agreed within 0.05 eV on a centre and 1 point on a share nine times in ten, but another choice of orbitals often changes a share by 10 to 60% of itself, and typically moves a centre by 0.1 eV, or by 0.3 for an early metal's d and 0.7 for a metal's p."}, "notes": ["Our DFT code projects the states on free atoms' orbitals, made orthogonal by Löwdin's method, and our own script averages over energy, so counts and shares are approximate.", "A shell's centre is the mean energy of the middle 80% of its filled states, over all its element's atoms, and its marks are the means around their 10% and 90% points. Its count includes its share of the bonds, so a formally empty shell has one too.", "Energies are from the Fermi level, and states are counted down to −12 eV, or −17 for Ga 4s and Ga 4p. A shell may have gaps between its marks, so its centre is a mean and needn't be a level. Weight in a distant band can pull a mark far out, and the centre too.", "Densities of states are of both spins, and are converged to about 5%, except beside narrow peaks and in dips. Those at the Fermi level are averaged over about 0.1 eV, so beside a steep edge they take in its tail.", "The rest of the states lies in shells that aren't named, such as most elements' outer s, or in no orbital, as between the atoms. Most metals' empty p shells aren't projected on, so their neighbours' counts and shares take in part of that weight.", "The empty d shell of Ca is projected on for the shares, and not for the counts.", "The d shell of Ca is wide enough to take in part of the neighbours' states, so its weight at the Fermi level can be too high."], "caution": "The crystal's structure or ground state is in some doubt; see the notes after the results.", "values": {"filled_shells": {"Pd 4d": {"electrons_per_atom": 9.7, "centre_eV": -3.1, "lower_mark_eV": -3.4, "upper_mark_eV": -2.5}, "Ga 4s": {"electrons_per_atom": 1.7, "centre_eV": -5.8, "lower_mark_eV": -6.3, "upper_mark_eV": -3.1}, "Ga 4p": {"electrons_per_atom": 3.7, "centre_eV": -1.08, "lower_mark_eV": -2.3, "upper_mark_eV": -0.3}}, "states_at_the_fermi_level_per_eV_per_atom": 0.6, "mean_states_per_eV_per_atom_in_ranges_from_the_fermi_level": {"−1.5 to 0 eV": 0.56, "−0.3 to 0 eV": 0.55, "0 to 0.3 eV": 0.62, "0 to 1.5 eV": 0.86}, "shares_at_the_fermi_level_percent": {"Ca 3d": 46, "Ga 4p": 23, "Pd 4d": 3, "Ga 4s": 1, "the rest": 27}, "states_at_the_fermi_level_per_eV_per_atom_of_its_element": {"Ca 3d": 0.41, "Pd 4d": 0.11, "Ga 4s": 0.026, "Ga 4p": 0.84}}, "structure": {"cell": {"a": 9.358, "b": 13.882, "c": 6.498, "beta": 121.64}, "sites": [["Ca", "8f", 0.1252, 0.1786, 0.0899], ["Ca", "8f", 0.2022, 0.4408, 0.2762], ["Pd", "4e", 0, 0.0043, 0.25], ["Ga", "4e", 0, 0.6359, 0.25]], "relaxed_in": "r²SCAN", "starting_structure": "a calculated one from the Alexandria database"}, "ground_state": {"method": "r²SCAN", "program": "our DFT code", "energy_above_hull_meV_per_atom": 49, "magnetic_order": "ferromagnetic", "kind_of_order_is_decided_in_this_method": false}, "notes_on_the_results": {"notes": ["Within 1.5 eV of the Fermi level the density of states, per eV and atom and averaged over about 0.1 eV, is highest (1.16) at +1.15 eV. Within 1.5 eV of the Fermi level it is lowest (0.42) at the lower end of that range.", "The remaining notes are on the crystal's structure and ground state.", "The magnetic order is undecided, since no order with opposed spins was tried. DFT often gives a metal weak moments that the real one lacks, so this one's may not be real."]}, "run_times": {"this_property": ["Our DFT code, r²SCAN single point with density of states, 2 runs (12 atoms, 6×6×6 k-mesh, 12×12×12 k-mesh for the density of states, spin-polarised): 4.9 to 5.5 min each on 16 vCPUs (AMD EPYC).", "Of these, the runs added for the analysis of the shells (methods run: r²SCAN) used 88 vCPU-minutes.", "Of these, the runs added for the analysis of the Fermi level (methods run: r²SCAN) used 78 vCPU-minutes.", "A calculation may also rest on runs that weren't added for it."]}}